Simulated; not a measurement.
{"formula": "BaSnO3", "space_group": "Pm-3m", "property": "surface energy and band edges", "of": {"face": "(2 1 0)", "termination": "half a plane of BaO, with SnO2 at 0.92 Å beneath it as cut"}, "method": {"name": "r²SCAN on a slab, with HSE06 for the band edges that are marked so", "program": "dft", "known_error": "In our tests on ten faces, ionisation energies were on average 0.4 eV off in HSE06 and 0.8 in r²SCAN, and up to 1.1 and 1.7 too low (MgO), and seven faces' affinities 0.3 and 0.4 eV off on average, and up to 0.9 and 1.2; the surface energy is untested."}, "notes": ["The band edges are the crystal's own, and leave out the face's states in the gap.", "The cut leaves half of one plane on each side, and a face that ends in a whole plane can have very different values.", "The cut breaks 26.2 Ba–O (2.92 Å) and 7.9 Sn–O (2.07 Å) bonds per nm², for the two new faces together.", "The slab is bare and stoichiometric. A learned potential (PET-OMat) chose its cut and starting positions, from which r²SCAN relaxed it, with its middle held. A reconstruction may have been missed.", "The values leave out spin–orbit coupling.", "The remaining notes are on the crystal's structure and ground state.", "The gap of an oxide of Zn, Cd, In or tetravalent Sn in r²SCAN is often half the real one."], "values": {"surface_energy_J_per_m2": 1.42, "ionisation_energy_eV": 5.18, "electron_affinity_eV": 3.61, "ionisation_energy_hse06_eV": 5.91, "electron_affinity_hse06_eV": 3.39, "gap_at_face_eV": 1.43, "filled_surface_states_above_valence_top_eV": 0.13, "tensile_surface_stress_averaged_over_directions_N_per_m": 0.4, "outer_atoms_move_out_from_slab_middle_A": {"Ba": -0.18, "O": -0.08}}, "measured": ["Measured on BaSnO3 (Pm-3m): electron affinity 3.91 eV.", "Measured on BaSnO3 (Pm-3m): ionisation energy 7.01 eV."], "structure": {"cell": {"a": 4.131}, "sites": [["Ba", "1a", 0, 0, 0], ["Sn", "1b", 0.5, 0.5, 0.5], ["O", "3c", 0, 0.5, 0.5]], "relaxed_in": "r²SCAN", "starting_structure": "a calculated one from the Open Quantum Materials Database", "slab": {"atoms": 90, "thickness_A": 16.6, "surface_cell": {"a": 8.26, "b": 9.24, "gamma": 90.0}}}, "ground_state": {"method": "r²SCAN", "program": "dft", "energy_above_hull_meV_per_atom": 0, "magnetic_order": "none"}, "notes_on_the_results": {"notes": ["The remaining notes are on the crystal's structure and ground state.", "The crystal's relaxation began in space group Imma with 10 atoms in the primitive cell, and ended within 0.03 Å of the higher symmetry of space group Pm-3m."]}, "run_times": {"this_property": ["The learned potential PET-OMat, first guess at the structure, which DFT may not use (5 atoms): 10 s on 4 vCPUs (AMD EPYC).", "The learned potential PET-OMat, screening and relaxations of candidate slabs, 3 runs (at most 128 atoms): from 40 s (1 face) to 2.5 min (7 faces) on 16 vCPUs, summing to 4.2 min.", "r²SCAN single point, 9 runs: from 6 s (5 atoms, 150 k-points) to 51 s (30 atoms, 49 k-points, cell with vacuum) on 4 vCPUs, summing to 4.0 min.", "r²SCAN single point, 5 runs (cell with vacuum): from 14 s (60 atoms, 4 k-points) to 40 s (90 atoms, 9 k-points) on 16 vCPUs (AMD EPYC), summing to 1.9 min.", "r²SCAN relaxation in a fixed cell (20 atoms, 16 k-points, cell with vacuum, 5 steps): 27 s on 4 vCPUs (Intel Xeon).", "r²SCAN relaxation in a fixed cell, 5 runs (cell with vacuum): from 17 s (30 atoms, 36 k-points, 4 steps) to 54 s (90 atoms, 4 k-points, 6 steps) on 16 vCPUs (AMD EPYC), summing to 2.5 min.", "r²SCAN single point with band energies, 3 runs (cell with vacuum): from 19 s (30 atoms, 49 k-points, bands at 23 k-points) to 1.8 min (90 atoms, 9 k-points, bands at 14 k-points) on 16 vCPUs (AMD EPYC), summing to 3.1 min.", "r²SCAN single point with band energies, 2 runs (5 atoms, bands at 1 k-point): 5 s (5×5×5 k-mesh) and 6 s (128 k-points) on 4 vCPUs (Intel Xeon).", "HSE06 single point (5 atoms, 128 k-points): 4 s on 16 vCPUs (AMD EPYC).", "HSE06 single point, 3 runs (cell with vacuum): from 24 s (20 atoms, 16 k-points) to 90 s (60 atoms, 4 k-points) on 16 vCPUs (AMD EPYC), summing to 2.8 min.", "Together these used 4.2 vCPU-hours.", "These runs were for 3 cuts of its faces together."]}}